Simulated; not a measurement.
{"material": "amorphous SiO₂/largely crystalline HfO₂ with an oxide layer of 50% In and 50% Na", "family": "dipole layers between amorphous silica and largely crystalline hafnia", "design": {"dopant": "Na", "codopant": "In", "share": 50}, "added_cations_1e14_per_cm2": {"In": 3.63, "Na": 3.63}, "method": "Learned potentials made this structure. NEP89 quenched the two films, and PET-MAD relaxed them, and then, with every mass set to 25 u, melted the middle of the stack at 5000 K, held it at 3200 K for 4.5 ps, cooled it to 1400 K in 9 ps and then to 100 K, and relaxed it. r²SCAN at 500 eV (PAW, Γ point, dipole correction) then relaxed it for up to 12 steps, towards 0.12 eV/Å. Atoms tagged 0 stayed where the potentials put them, and those tagged 2 moved as one body. The undoped stacks' and crystalline oxides' values were calculated beforehand in the DFT code, with the same PAW files. A threshold shift is the vacuum step of a blank, which is the same stack with a layer of HfO₂, less this stack's.", "check_against_measurements": "This method missed its check: for six elements, differences between mean shifts were 0.32 V off, where 0.25 was allowed and predicting no change gives 0.44. That supports a large change's direction, and not its size. The other quantities are unchecked. No measured shift was compared for In. No measured shift was compared for Na.", "limits": "There is no silicon channel, gate metal or fixed charge, and the layer was put at the interface by hand. The potentials have no explicit long-range electrostatics. PET-MAD's energies favour large dipoles more than r²SCAN's do, so it probably exaggerates differences between layers. The slab's free faces can set its gap. The melt's height is fixed by an assumed volume for each oxide, which the added thickness mostly repeats.", "note": "This is one small glass. Its step scatters from glass to glass by 0.6 to 1.2 V, depending on the layer, so only the mean of many is a prediction. A state's shares are as the DFT code divides it among the atoms, and another division would give other shares.", "zero_of_the_shifts": "The blank only adds HfO₂ to HfO₂, which should shift nothing, yet its vacuum step lies 0.26 ± 0.05 V from that of the stack with no layer, for an unknown cause. So the zero of these shifts is unsure by about that much, and those from the blank were mostly more negative than the measured ones.", "threshold_shift_of_all_cells_V": {"mean": -0.918, "standard_error": 0.085, "cells": 128, "mean_from_the_stack_with_no_layer": -0.653}, "r2SCAN": {"vacuum_step_hafnia_less_silica_eV": 0.358, "slab_gap_eV": 3.082, "highest_filled_state_shares": {"O": 0.95, "Si": 0.0, "Hf": 0.05, "Na": 0.0, "In": 0.0}, "lowest_empty_state_shares": {"O": 0.55, "Si": 0.07, "Hf": 0.03, "Na": 0.02, "In": 0.33}, "threshold_shift_V": -2.361, "largest_force_left_eV_per_angstrom": 0.128, "dopants": {"In": {"effective_coordination_number": 4.6, "oxygen_bond_angstrom": 2.13, "share_of_its_oxygens_on_Si": 0.75, "share_of_its_oxygens_on_Hf": 0.44}, "Na": {"effective_coordination_number": 4.05, "oxygen_bond_angstrom": 2.406, "share_of_its_oxygens_on_Si": 0.94, "share_of_its_oxygens_on_Hf": 0.12}}, "Si_O_Si_bridges": 40, "oxygens_on_one_Si": 16, "O_O_bonds": 0}, "structure_from_the_learned_potentials": {"cell_angstrom": [10.5, 10.5, 29.0], "elements": "O O Si O Si Si Si O O O O Si O O O O O O O Si O Si O Si O Si Si O O Si O Si O O O O O Si O O Si O Si Si O O Si O O O O Si Si O O O Si O Si O O O O O O O O Si O Si Si O Hf O O Hf O Hf O O Hf O Hf O O O O O Hf Hf O O Hf O O O O Hf O O Hf O O O O O O O Hf Hf O O O O Hf O Hf O Hf Hf O O Hf Hf Hf O O Hf O O Hf O Hf O O O O Hf O Hf O O O O Na O O O O O In Na Na In O In O In Na O", "tags": "0111000110110110100101010110110110111100010001011111101100011000100111012211111112222121122112112121121111221221212222211222112122222111221121211111111111111111", "positions_angstrom": [[1.367, 3.552, 9.188], [0.399, 5.195, 11.084], [6.715, 5.124, 9.79], [3.09, 1.181, 13.955], [2.68, 0.043, 7.393], [1.785, 3.06, 7.692], [7.221, 2.867, 6.077], [2.71, 9.194, 13.374], [8.284, 7.698, 10.743], [1.906, 1.447, 7.625], [6.876, 9.854, 11.609], [2.698, 8.14, 12.119], [5.672, 4.278, 8.78], [1.034, 0.143, 16.441], [5.596, 5.923, 10.744], [3.459, 10.0, 8.739], [8.358, 1.464, 19.954], [0.466, 3.497, 6.767], [2.461, 7.602, 8.719], [0.144, 4.149, 12.401], [6.526, 1.433, 5.676], [1.935, 0.155, 13.313], [8.234, 2.994, 7.429], [8.024, 9.216, 10.639], [9.153, 5.465, 6.699], [4.252, 5.512, 11.631], [6.8, 0.397, 12.799], [6.089, 9.77, 6.91], [9.392, 10.062, 11.177], [8.134, 9.159, 14.985], [8.081, 5.749, 9.018], [0.45, 9.582, 11.058], [1.514, 3.285, 11.905], [5.876, 3.805, 6.29], [1.229, 2.712, 15.576], [1.486, 0.214, 11.698], [0.066, 4.968, 13.737], [1.669, 4.294, 10.583], [10.291, 7.312, 8.012], [7.688, 7.738, 7.488], [4.943, 3.433, 7.601], [1.704, 5.552, 16.323], [8.811, 6.591, 7.82], [9.366, 3.856, 6.547], [3.839, 0.305, 6.246], [3.637, 8.624, 10.869], [5.399, 0.698, 6.642], [3.182, 4.861, 10.545], [9.347, 3.205, 12.169], [7.326, 3.969, 10.768], [1.082, 8.176, 11.726], [3.212, 6.142, 16.318], [7.736, 3.385, 12.253], [5.242, 8.067, 8.7], [5.272, 0.33, 13.315], [8.537, 4.906, 16.338], [3.756, 8.474, 9.271], [8.5, 3.417, 5.158], [6.584, 8.789, 8.077], [4.696, 10.477, 15.978], [9.434, 8.452, 14.495], [1.533, 9.385, 7.097], [3.312, 3.668, 7.39], [7.314, 9.8, 9.126], [7.079, 1.883, 12.183], [0.505, 9.265, 9.49], [5.182, 1.82, 7.832], [0.42, 1.322, 15.516], [7.306, 4.208, 13.547], [4.563, 0.908, 14.668], [1.046, 8.33, 8.276], [0.573, 0.566, 14.034], [8.395, 9.551, 22.308], [4.897, 0.487, 23.835], [6.072, 8.948, 17.966], [1.413, 0.071, 18.453], [1.45, 9.262, 20.17], [4.986, 5.154, 18.526], [8.236, 9.268, 20.067], [4.861, 9.323, 20.157], [10.139, 2.631, 19.718], [10.142, 5.419, 22.027], [1.39, 4.3, 22.312], [3.145, 0.163, 22.024], [3.143, 5.411, 22.017], [7.735, 0.12, 14.097], [10.145, 0.168, 22.016], [6.607, 6.386, 18.085], [1.38, 5.21, 18.479], [6.645, 6.887, 23.409], [1.393, 0.485, 23.836], [10.188, 9.147, 18.273], [4.783, 0.065, 18.43], [1.39, 2.927, 23.786], [4.534, 5.117, 16.155], [10.322, 3.897, 18.128], [4.89, 2.929, 23.79], [8.373, 5.252, 18.275], [3.142, 2.885, 21.83], [4.961, 1.495, 19.868], [6.698, 2.594, 19.707], [8.392, 5.739, 23.842], [3.133, 9.237, 18.168], [1.363, 4.027, 20.197], [1.504, 6.731, 19.839], [1.397, 1.515, 19.956], [10.143, 8.142, 21.829], [6.644, 8.14, 21.825], [6.585, 7.808, 19.645], [10.144, 6.889, 23.414], [4.894, 5.738, 23.831], [3.552, 7.454, 15.469], [10.145, 2.892, 21.828], [8.423, 4.019, 20.072], [3.145, 6.884, 23.405], [3.144, 8.136, 21.821], [10.145, 1.635, 23.41], [6.646, 0.168, 22.018], [6.645, 1.633, 23.414], [3.14, 2.611, 19.722], [10.1, 1.181, 18.269], [8.395, 0.486, 23.836], [1.394, 9.55, 22.307], [3.144, 1.634, 23.414], [10.158, 7.768, 19.698], [4.959, 4.001, 20.203], [8.393, 8.181, 23.782], [3.174, 7.934, 19.703], [4.893, 8.179, 23.779], [8.396, 2.927, 23.784], [4.893, 4.296, 22.311], [6.645, 5.415, 22.02], [8.394, 4.302, 22.314], [3.167, 4.048, 18.335], [6.729, 1.128, 17.95], [10.171, 6.403, 18.152], [1.396, 8.179, 23.78], [4.895, 9.55, 22.308], [5.505, 2.232, 15.084], [8.545, 10.464, 18.476], [1.396, 5.738, 23.838], [9.364, 1.975, 15.602], [6.639, 2.889, 21.833], [3.369, 6.53, 17.937], [7.504, 1.781, 9.481], [8.356, 6.774, 19.848], [6.804, 8.246, 14.874], [3.132, 1.249, 18.164], [4.56, 4.381, 12.734], [6.587, 3.859, 18.152], [5.239, 8.408, 16.101], [0.452, 8.286, 16.106], [9.5, 7.056, 12.715], [7.424, 1.465, 15.945], [4.868, 6.7, 19.945], [5.546, 4.317, 14.565], [8.206, 9.974, 16.437], [10.3, 4.178, 15.687], [3.612, 2.38, 12.049], [3.392, 6.693, 12.401]]}, "structure_after_r2SCAN": {"cell_angstrom": [10.5, 10.5, 29.0], "elements": "O O Si O Si Si Si O O O O Si O O O O O O O Si O Si O Si O Si Si O O Si O Si O O O O O Si O O Si O Si Si O O Si O O O O Si Si O O O Si O Si O O O O O O O O Si O Si Si O Hf O O Hf O Hf O O Hf O Hf O O O O O Hf Hf O O Hf O O O O Hf O O Hf O O O O O O O Hf Hf O O O O Hf O Hf O Hf Hf O O Hf Hf Hf O O Hf O O Hf O Hf O O O O Hf O Hf O O O O Na O O O O O In Na Na In O In O In Na O", "tags": "0111000110110110100101010110110110111100010001011111101100011000100111012211111112222121122112112121121111221221212222211222112122222111221121211111111111111111", "positions_angstrom": [[1.367, 3.552, 9.188], [0.458, 5.112, 11.085], [6.724, 5.094, 9.786], [2.905, 1.214, 13.872], [2.68, 0.043, 7.393], [1.785, 3.06, 7.692], [7.221, 2.867, 6.077], [2.662, 9.233, 13.3], [8.418, 7.652, 10.576], [1.906, 1.447, 7.625], [6.728, 9.516, 11.548], [2.66, 8.142, 12.084], [5.672, 4.278, 8.78], [0.664, -0.138, 16.178], [5.64, 5.933, 10.735], [3.459, 10.0, 8.739], [7.964, 1.173, 19.694], [0.466, 3.497, 6.767], [2.461, 7.602, 8.719], [0.071, 3.962, 12.278], [6.526, 1.433, 5.676], [1.83, 0.166, 13.184], [8.234, 2.994, 7.429], [7.999, 9.135, 10.597], [9.153, 5.465, 6.699], [4.355, 5.536, 11.726], [6.604, 0.241, 12.55], [6.089, 9.77, 6.91], [9.311, 10.036, 11.147], [7.799, 8.895, 14.739], [8.081, 5.749, 9.018], [0.378, 9.555, 11.047], [1.515, 3.174, 11.907], [5.876, 3.805, 6.29], [0.805, 2.534, 15.466], [1.434, 0.198, 11.571], [-0.28, 4.727, 13.608], [1.749, 4.212, 10.623], [10.291, 7.312, 8.012], [7.688, 7.738, 7.488], [4.943, 3.433, 7.601], [1.389, 5.348, 16.038], [8.811, 6.591, 7.82], [9.366, 3.856, 6.547], [3.839, 0.305, 6.246], [3.617, 8.64, 10.854], [5.399, 0.698, 6.642], [3.294, 4.695, 10.707], [9.391, 2.945, 11.81], [7.31, 3.891, 10.705], [1.033, 8.155, 11.709], [2.909, 5.903, 16.052], [7.779, 3.076, 12.051], [5.242, 8.067, 8.7], [5.066, 0.495, 12.98], [7.754, 4.562, 15.963], [3.756, 8.474, 9.271], [8.5, 3.417, 5.158], [6.584, 8.789, 8.077], [4.529, 10.29, 15.647], [9.13, 8.258, 14.23], [1.533, 9.385, 7.097], [3.312, 3.668, 7.39], [7.314, 9.8, 9.126], [7.154, 1.574, 11.774], [0.505, 9.265, 9.49], [5.182, 1.82, 7.832], [0.099, 1.099, 15.312], [7.411, 3.635, 13.466], [4.405, 0.868, 14.456], [1.046, 8.33, 8.276], [0.39, 0.462, 13.802], [7.965, 9.232, 22.0], [4.467, 0.167, 23.528], [5.652, 8.662, 17.678], [1.018, -0.214, 18.188], [1.031, 8.941, 19.865], [4.557, 4.883, 18.25], [7.827, 8.942, 19.776], [4.448, 9.013, 19.854], [9.72, 2.352, 19.406], [9.713, 5.1, 21.719], [0.961, 3.981, 22.004], [2.715, -0.156, 21.716], [2.714, 5.091, 21.71], [7.382, -0.115, 13.922], [9.715, -0.151, 21.708], [6.196, 6.115, 17.813], [0.93, 4.926, 18.085], [6.215, 6.567, 23.101], [0.963, 0.166, 23.529], [9.795, 8.87, 17.994], [4.38, -0.218, 18.159], [0.96, 2.608, 23.479], [4.27, 4.926, 15.987], [9.766, 3.653, 17.735], [4.46, 2.609, 23.482], [7.918, 4.982, 18.068], [2.713, 2.565, 21.522], [4.536, 1.187, 19.598], [6.268, 2.277, 19.429], [7.962, 5.42, 23.535], [2.724, 8.973, 17.873], [0.881, 3.736, 19.829], [1.066, 6.426, 19.449], [0.977, 1.227, 19.661], [9.714, 7.822, 21.522], [6.214, 7.821, 21.518], [6.151, 7.52, 19.365], [9.715, 6.57, 23.107], [4.464, 5.418, 23.524], [3.21, 7.223, 15.19], [9.715, 2.573, 21.521], [8.002, 3.733, 19.773], [2.715, 6.564, 23.097], [2.714, 7.817, 21.514], [9.716, 1.316, 23.102], [6.216, -0.152, 21.711], [6.215, 1.314, 23.106], [2.722, 2.339, 19.411], [9.688, 0.919, 17.961], [7.966, 0.166, 23.528], [0.964, 9.231, 22.0], [2.715, 1.314, 23.107], [9.742, 7.467, 19.389], [4.518, 3.677, 19.897], [7.964, 7.861, 23.474], [2.758, 7.634, 19.395], [4.464, 7.859, 23.472], [7.966, 2.608, 23.476], [4.464, 3.976, 22.004], [6.215, 5.096, 21.712], [7.965, 3.983, 22.006], [2.73, 3.8, 18.043], [6.342, 0.824, 17.73], [9.682, 6.132, 17.781], [0.966, 7.86, 23.473], [4.466, 9.23, 22.0], [5.329, 2.147, 14.959], [8.159, 10.171, 18.231], [0.966, 5.419, 23.53], [9.002, 1.669, 15.318], [6.209, 2.569, 21.525], [3.011, 6.31, 17.67], [7.862, 1.656, 9.43], [7.938, 6.448, 19.573], [6.501, 7.929, 14.6], [2.736, 0.979, 17.868], [4.809, 4.602, 12.934], [6.169, 3.572, 17.894], [4.899, 8.174, 15.787], [0.155, 8.028, 15.832], [9.523, 6.888, 12.487], [7.069, 1.177, 15.757], [4.457, 6.401, 19.688], [5.949, 4.329, 14.785], [7.816, 9.668, 16.21], [9.653, 3.801, 15.414], [3.728, 2.701, 12.348], [3.354, 6.699, 12.326]]}, "run_times": ["melt and quench of 2 cells with the learned potential PET-MAD, 64 runs (160 atoms): 1,886 to 6,805 s each on 4 vCPUs (AMD EPYC, Intel Xeon).", "r²SCAN relaxation, 128 runs (160 atoms): 115 to 591 s each on 16 vCPUs (AMD EPYC, Intel Xeon).", "HSE06 single point, 4 runs (160 atoms): 429 to 851 s each on 16 vCPUs (AMD EPYC, Intel Xeon)."]}